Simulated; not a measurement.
{"formula": "Cd2P3Cl", "space_group": "C2/c", "property": "spin–orbit splittings at the band edges", "method": {"name": "r²SCAN with spin–orbit coupling", "program": "dft", "known_error": "In our tests on 11 semiconductors with no atom heavier than tellurium, r²SCAN's split-off energies were typically 5% under the measured ones (in Carrier and Wei, arXiv:cond-mat/0403409), while its gaps are usually too narrow, and its spin splittings have had only one test against measurement (Sakano et al., arXiv:1205.3005)."}, "notes": ["The bands, and so the gap, were made self-consistent with spin–orbit coupling, with no atom moved.", "The crystal has an inversion, which with time reversal keeps every level twofold, so no band's spins are split.", "Coordinates of k are in the reciprocal axes of the conventional cell.", "The remaining notes are on the crystal's structure and ground state.", "The gap in r²SCAN is typically 20 to 30% too narrow, by our tests."], "values": {"r²SCAN_gap_without_the_coupling_eV": 1.48, "r²SCAN_gap_with_the_coupling_eV": 1.48, "valence_top_at": "near k = (0.75, 0, −0.25)", "conduction_bottom_at": "near k = (0, 0.58, 0)", "valence_spin_splitting_meV": 0, "valence_spin_splitting_coefficient_α_eV_Å": 0, "conduction_spin_splitting_meV": 0, "conduction_spin_splitting_coefficient_α_eV_Å": 0}, "measured": ["Measured: band gap 1.87 eV (powder)."], "structure": {"cell": {"a": 8.027, "b": 9.055, "c": 7.6, "beta": 100.57}, "sites": [["Cd", "8f", 0.2433, 0.1513, 0.2867], ["P", "4e", 0, 0.8038, 0.25], ["P", "8f", 0.1159, 0.0463, 0.9653], ["Cl", "4e", 0, 0.3634, 0.25]], "relaxed_in": "r²SCAN", "starting_structure": "a measured one from the Crystallography Open Database"}, "ground_state": {"method": "r²SCAN", "program": "dft", "energy_above_hull_meV_per_atom": 2, "magnetic_order": "none"}, "notes_on_the_results": {"notes": ["Without the coupling, neither edge is a threefold level that lies clear of the other bands, so no split-off energy is given.", "The remaining notes are on the crystal's structure and ground state.", "The crystal's relaxation began in space group Cc with 12 atoms in the primitive cell, and ended within 0.03 Å of the higher symmetry of space group C2/c."]}, "run_times": {"this_property": ["r²SCAN+SOC single point with band energies (12 atoms, 36 k-points, with a search for the band edges over many further k-points): 18 s on 16 vCPUs (AMD EPYC)."]}}